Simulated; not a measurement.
{"formula": "V2GaN", "space_group": "R3m", "property": "optical response and colour of a metal", "method": {"name": "r²SCAN", "program": "dft", "known_error": "In our tests on 21 metals, its reflectance near 633 nm missed the measured one by 4 percentage points in the median, but by 19 to 28 in copper, TiN and AuAl₂, and in an earlier test by 38 in VN."}, "notes": ["The spectrum is that of independent particles, without local fields or spin–orbit coupling. The free electrons' damping isn't calculated, but taken as 0.1 eV. The transitions between bands are smeared by 0.1 eV, and their lifetimes, which would smooth peaks and dips, are left out.", "A reflectance is a flat surface's at normal incidence, and the colour is that of its mirror reflection in daylight. They and ε are means over polarisations. The film is free-standing and has that mean ε, and the sunlight is AM1.5G. The sphere is far smaller than the wavelength, and a value for a range is a mean over photon energy.", "These are the figures of the magnetic order that is given, and can change much with that order. The plasma energy and colour can be far off if the moments are false. Its magnetic order, with its orbitals, has less symmetry than the structure, and so adds to any difference between polarisations. Domains, or warmth, would average that part out.", "The lowest plasmon is taken as the first energy at which ε₁ rises through zero with an ε₂ under 2, or under 5 if that zero is sharp. The strongest peak of energy loss can lie far higher. Over 8 eV ε₁ often grazes zero, so the plasmon can be many eV wide, and another zero could have counted. Its energy hasn't been tested against measurement."], "caution": "The crystal's structure or ground state is in some doubt; see the notes after the results.", "values": {"unscreened_plasma_energy_of_free_electrons_eV": 3.4, "least_unscreened_plasma_energy_over_polarisations_eV": 2.12, "polarisation_of_plasmon_and_onset": "across c", "lowest_plasmon_eV": 16.59, "interband_onset_eV": null, "reflectance_percent": {"450 nm": 46, "550 nm": 47, "633 nm": 48, "650 nm": 49}, "permittivity_at_633_nm": {"ε1": 3.3, "ε2": 17}, "interband_ε2": {"0.5 eV": 70, "0.75 eV": 37, "1 eV": 26, "1.25 eV": 27, "1.5 eV": 25, "2 eV": 17, "3 eV": 16, "5 eV": 16}, "colour_CIELAB": {"L*": 74, "a*": 0, "b*": 1, "C*": 1}, "sunlight_absorbed_by_an_opaque_piece_percent": 45, "daylight_through_a_10_nm_film_percent": 26, "width_of_hyperbolic_range_eV": 0.0, "absorption_of_a_small_sphere_in_water_um2_per_um3": {"400 to 700 nm": 13, "700 to 1350 nm": 5.4}, "mean_interband_ε2_from_800_to_2500_nm": 33}, "structure": {"cell": {"a": 2.857, "c": 19.529}, "sites": [["V", "3a", 0, 0, 0], ["V", "3a", 0, 0, 0.2174], ["Ga", "3a", 0, 0, 0.4414], ["N", "3a", 0, 0, 0.6089]], "relaxed_in": "r²SCAN", "starting_structure": "a calculated one from the Alexandria database"}, "ground_state": {"method": "r²SCAN", "program": "dft", "energy_above_hull_meV_per_atom": 21, "magnetic_order": "antiferromagnetic", "kind_of_order_is_decided_in_this_method": false}, "notes_on_the_results": {"notes": ["The free electrons' plasma energy is 3.40 eV (3.9 across c and 2.1 along c). The plasmon is given for light polarised across c, where the crystal conducts best. That polarisation's ε₁ first rises through zero at 1.44 eV, but with an ε₂ of 22 that is too damped to count as a plasmon. The lowest zero that is sharp, or has little loss, is the plasmon at 16.59 eV.", "Up to 8 eV, the mean ε₂ of the transitions between bands has a local peak of 16 at 5.0 eV. For light polarised across c, the ε₂ of the transitions between bands is already over 1 at 0.3 eV, the lowest energy that is looked at, so no onset is given. A clear window, in which it stays under 1 just above the plasmon, is looked for only where the plasmon lies under 5 eV.", "At 633 nm, depending on the polarisation, it reflects 46% across c and 52% along c, a contrast of 7 points by the unrounded values.", "The absorption of a small sphere of it in water has no strong, clear peak between 0.5 and 5 eV, but rises to 33 μm² per μm³ by 5 eV. The sphere's plasmon needs ε₁ near −3.5 and a small ε₂.", "From 0.3 eV, the lowest energy that is looked at, to 1.81 eV, ε₁ is negative for one polarisation and positive for another, and that is the widest of several such stretches. But to count as hyperbolic it has to be larger in size than ε₂ in both, and no such range is 0.05 eV wide. Within that stretch it comes nearest at 0.74 eV, where ε is −33 + 45i across c and 23 + 29i along c.", "The remaining notes are on the crystal's structure and ground state.", "Another structure of this formula, one from the Materials Project in space group P6_3/mmc, lies 14 meV per atom below the crystal.", "The magnetic order is undecided, since the lowest states are too close to rank with confidence. DFT often gives a metal weak moments that the real one lacks, so this one's may not be real."]}, "run_times": {"this_property": ["r²SCAN single point with independent-particle optics (8 atoms, 3,136 k-points, 96 bands, k·p interpolation between the k-points, spin-polarised): 3.3 min on 16 vCPUs (AMD EPYC)."]}}